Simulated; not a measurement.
{"formula": "YCo", "space_group": "R-3m", "property": "optical response and colour of a metal", "method": {"name": "r²SCAN+rVV10", "program": "dft", "known_error": "In our tests on 21 metals, its reflectance near 633 nm missed the measured one by 4 percentage points in the median, but by 19 to 28 in copper, TiN and AuAl₂, and in an earlier test by 38 in VN."}, "notes": ["The spectrum is that of independent particles, without local fields or spin–orbit coupling. The free electrons' damping isn't calculated, but taken as 0.1 eV. The transitions between bands are smeared by 0.1 eV, and their lifetimes, which would smooth peaks and dips, are left out.", "A reflectance is a flat surface's at normal incidence, and the colour is that of its mirror reflection in daylight. They and ε are means over polarisations. The film is free-standing and has that mean ε, and the sunlight is AM1.5G. The sphere is far smaller than the wavelength, and a value for a range is a mean over photon energy.", "These are the figures of the magnetic order that is given, and can change much with that order. The plasma energy and colour can be far off if the moments are false. Local fields would change ε most for light polarised perpendicular to its layers.", "The lowest plasmon is taken as the first energy at which ε₁ rises through zero with an ε₂ under 2, or under 5 if that zero is sharp. The strongest peak of energy loss can lie far higher. Over 8 eV ε₁ often grazes zero, so the plasmon can be many eV wide, and another zero could have counted. Its energy hasn't been tested against measurement.", "The remaining notes are on the crystal's structure and ground state.", "r²SCAN+rVV10 can give a metal moments that are too large, or that the real one lacks, and can choose the wrong order."], "values": {"unscreened_plasma_energy_of_free_electrons_eV": 2.92, "least_unscreened_plasma_energy_over_polarisations_eV": 1.22, "polarisation_of_plasmon_and_onset": "across c", "lowest_plasmon_eV": 12.57, "interband_onset_eV": null, "reflectance_percent": {"450 nm": 49, "550 nm": 53, "633 nm": 50, "650 nm": 50}, "permittivity_at_633_nm": {"ε1": 2.7, "ε2": 16}, "interband_ε2": {"0.5 eV": 34, "0.75 eV": 33, "1 eV": 34, "1.25 eV": 23, "1.5 eV": 20, "2 eV": 16, "3 eV": 10, "5 eV": 4.7}, "colour_CIELAB": {"L*": 77, "a*": -3, "b*": 3, "C*": 4}, "sunlight_absorbed_by_an_opaque_piece_percent": 46, "daylight_through_a_10_nm_film_percent": 25, "width_of_hyperbolic_range_eV": 0.0, "absorption_of_a_small_sphere_in_water_um2_per_um3": {"400 to 700 nm": 18, "700 to 1350 nm": 6.3}, "mean_interband_ε2_from_800_to_2500_nm": 28}, "structure": {"cell": {"a": 3.89, "c": 20.66}, "sites": [["Y", "6c", 0, 0, 0.091], ["Co", "6c", 0, 0, 0.3309]], "relaxed_in": "r²SCAN+rVV10", "starting_structure": "a calculated one from the Open Quantum Materials Database"}, "ground_state": {"method": "r²SCAN+rVV10", "program": "dft", "energy_above_hull_meV_per_atom": 0, "magnetic_order": "antiferromagnetic"}, "notes_on_the_results": {"notes": ["The free electrons' plasma energy is 2.92 eV (3.5 across c and 1.2 along c). The plasmon is given for light polarised across c, where the crystal conducts best. That polarisation's ε₁ first rises through zero at 1.17 eV, but with an ε₂ of 19 that is too damped to count as a plasmon. The lowest zero that is sharp, or has little loss, is the plasmon at 12.57 eV.", "For light polarised across c, the ε₂ of the transitions between bands is already over 1 at 0.3 eV, the lowest energy that is looked at, so no onset is given. A clear window, in which it stays under 1 just above the plasmon, is looked for only where the plasmon lies under 5 eV.", "At 633 nm, by axis, ε is 6.5 + 17i across c and −4.8 + 14i along c. Depending on the polarisation, it reflects 47% across c and 56% along c, a contrast of 9 points.", "The absorption of a small sphere of it in water has no strong, clear peak between 0.5 and 5 eV, but rises to 102 μm² per μm³ by 5 eV. The sphere's plasmon needs ε₁ near −3.5 and a small ε₂.", "From 1.17 eV to 2.29 eV, ε₁ is negative for one polarisation and positive for another, and that is the widest of several such stretches. But to count as hyperbolic it has to be larger in size than ε₂ in both, and no such range is 0.05 eV wide. Within that stretch it comes nearest at 2.08 eV, where ε is 7.2 + 20i across c and −4.3 + 12i along c."]}, "run_times": {"this_property": ["r²SCAN+rVV10 single point with independent-particle optics (8 atoms, 675 k-points, 151 bands, k·p interpolation between the k-points, spin-polarised): 89 s on 16 vCPUs (AMD EPYC)."]}}